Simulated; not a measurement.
{"formula": "Ba2YTi3O8", "space_group": "P4/mmm", "property": "electric field gradients and quadrupole couplings", "method": {"name": "r²SCAN+U (U = 1.4 eV on Ti)", "program": "dft", "known_error": "In our tests on 74 crystals, none a known magnet or with a U, 83 quadrupole couplings lay typically 10% from the measured ones, but small ones can be far off, and in four salts with nearly degenerate d orbitals Fe's Mössbauer splittings were mostly 1.6 to 3 times too large."}, "notes": ["The gradients are for atoms at rest. Vzz is the tensor's principal value of largest size. A coupling is the size of eQVzz/h, for the isotope's tabulated quadrupole moment Q (Stone, IAEA, INDC(NDS)-0833, 2021). A site's number counts its element's sites in the structure's order.", "The gradients are those of the magnetic state, whose order, uneven filling of the orbitals or slight distortion can give a site a gradient or an asymmetry that the structure's symmetry forbids. Where it makes a site's atoms differ, the largest is given. An NQR line leaves out the hyperfine field of that order, which would split it.", "The remaining notes are on the crystal's structure and ground state.", "r²SCAN+U can choose the wrong magnetic order, or give one to a crystal that really has none.", "A U can give moments to a compound with one d electron that really has none, as it does the metal SrVO₃, and VO₂, whose ions really pair."], "caution": "Some of these results are doubtful; see the notes after them.", "structure": {"cell": {"a": 3.964, "c": 11.554}, "sites": [["Ba", "2g", 0, 0, 0.3306], ["Y", "1a", 0, 0, 0], ["Ti", "1d", 0.5, 0.5, 0.5], ["Ti", "2h", 0.5, 0.5, 0.1478], ["O", "2e", 0, 0.5, 0.5], ["O", "2h", 0.5, 0.5, 0.3161], ["O", "4i", 0, 0.5, 0.127]], "relaxed_in": "r²SCAN+U (U = 1.4 eV on Ti)", "starting_structure": "a calculated one from the Materials Project"}, "values": {"sites": {"Ba": {"Vzz_1e21_V_per_m2": 4.96, "asymmetry": 0.0, "isotope": "137Ba", "quadrupole_coupling_size_MHz": 28.3, "highest_NQR_line_MHz": 14.2}, "Y": {"Vzz_1e21_V_per_m2": 3.1, "asymmetry": 0.0}, "Ti1": {"Vzz_1e21_V_per_m2": 3.65, "asymmetry": 0.0, "Vzz_axis": "along c (towards a neighbouring O)", "isotope": "49Ti", "quadrupole_coupling_size_MHz": 21.8, "highest_NQR_line_MHz": 4.67}, "Ti2": {"Vzz_1e21_V_per_m2": 1.42, "asymmetry": 0.0, "Vzz_axis": "along c (towards a neighbouring O)", "isotope": "49Ti", "quadrupole_coupling_size_MHz": 8.49, "highest_NQR_line_MHz": 1.82}, "O1": {"Vzz_1e21_V_per_m2": -1.46, "asymmetry": 0.23, "isotope": "17O", "quadrupole_coupling_size_MHz": 0.906, "highest_NQR_line_MHz": 0.269}, "O2": {"Vzz_1e21_V_per_m2": 2.47, "asymmetry": 0.0, "isotope": "17O", "quadrupole_coupling_size_MHz": 1.53, "highest_NQR_line_MHz": 0.459}, "O3": {"Vzz_1e21_V_per_m2": -0.52, "asymmetry": 0.62, "isotope": "17O", "quadrupole_coupling_size_MHz": 0.321, "highest_NQR_line_MHz": 0.091}}}, "ground_state": {"method": "r²SCAN+U", "program": "dft", "energy_above_hull_meV_per_atom": 39, "magnetic_order": "antiferromagnetic", "kind_of_order_is_decided_in_this_method": false}, "notes_on_the_results": {"notes": ["At Ba, Y, O1, O2 and O3, a coarser mesh of k-points may change the gradient by up to a quarter, or by 0.04 × 10²¹ V/m² where it is small.", "The remaining notes are on the crystal's structure and ground state.", "The lowest calculated mixture of competing phases rests on the fitted energy of Ti, with which that metal's compounds are usually off by 0.1 eV for each of its atoms, and seldom by over 0.3. Alloys and other metal-rich compounds of Ti are left out in r²SCAN+U, and one of them might lower the mixture.", "The magnetic order is undecided, since the lowest states are too close to rank with confidence.", "The electrons with a U may settle in several states, and this is the lowest that a search found in this cell.", "The crystal comes out as a metal with its U, which suits insulators: a U favours moments, and an order of charges or orbitals that would open a gap can be missed."]}, "run_times": {"this_property": ["r²SCAN+U single point with electric field gradients, 2 runs (28 atoms, spin-polarised): 28 s (144 k-points) and 47 s (324 k-points) on 16 vCPUs (AMD EPYC)."]}}